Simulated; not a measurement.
{"formula": "Ba2CaZn3F12", "space_group": "R-3m", "property": "Bader charges", "method": {"name": "r²SCAN, with Bader's analysis of the density", "program": "our DFT code", "known_error": "In our tests on over 100 crystals, our DFT code's and VASP's mean charges of an element differed by 0.01 e in the median, and by about 0.3 e at most, in perchlorates, where our DFT code's match a calculation with all the electrons."}, "notes": ["A Bader charge is not an oxidation state: in a salt it's usually smaller, and in an alloy it also counts how the atoms share the space.", "Our own script averages the atoms' charges, and gives any maximum of the density on a bond between two like atoms of a non-metal or metalloid to those atoms.", "The remaining notes are on the crystal's structure and ground state.", "The gap of a halide in r²SCAN is typically 25 to 35% too narrow, by our tests."], "structure": {"cell": {"a": 7.255, "c": 16.894}, "sites": [["Ba", "6c", 0, 0, 0.3879], ["Ca", "3a", 0, 0, 0], ["Zn", "9d", 0.5, 0, 0.5], ["F", "18h", 0.1376, 0.8624, 0.1401], ["F", "18h", 0.1484, 0.8516, 0.7132]], "relaxed_in": "r²SCAN", "starting_structure": "a calculated one from the Alexandria database"}, "values": {"mean_charges_e": {"Ba": 1.74, "Ca": 1.74, "Zn": 1.51, "F": -0.81}, "mean_basin_volumes_Å3": {"Ba": 25.5, "Ca": 12.5, "Zn": 8.5, "F": 14.0}}, "ground_state": {"method": "r²SCAN", "program": "our DFT code", "energy_above_hull_meV_per_atom": 100, "magnetic_order": "none"}, "run_times": {"this_property": ["Our DFT code, r²SCAN single point with Bader charges (18 atoms, 175 k-points): 22 s on 4 vCPUs (AMD EPYC)."]}}